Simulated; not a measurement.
{"formula": "ScHf3S6", "space_group": "C2/m", "property": "surface energy and work function", "of": {"face": "(1 3 1)", "termination": "ScHf3S6, with ScHf3S6 at 2.55 Å beneath it as cut"}, "method": {"name": "r²SCAN on a slab", "program": "dft", "known_error": "In our r²SCAN tests, work functions were 0.2 eV too low on average and up to 0.7 (37 faces of 16 crystals), and five elements' mean surface energies within 21% of measurement; compounds' are untested."}, "notes": ["The surface stress is rough: in our test on one face of a metal, it went from 0.8 to 1.9 N/m with the mesh and the thickness.", "The cut breaks 7.6 Hf–S (2.53 to 2.58 Å) and 2.5 Sc–S (2.58 Å) bonds per nm², for the two new faces together.", "The slab is bare and stoichiometric. A learned potential (PET-OMat) chose its cut and starting positions, from which r²SCAN relaxed it. A reconstruction may have been missed, and no other thickness was tried.", "The values leave out spin–orbit coupling."], "structure": {"cell": {"a": 6.294, "b": 10.787, "c": 6.261, "beta": 109.59}, "sites": [["Sc", "2a", 0, 0, 0], ["Hf", "2d", 0, 0.5, 0.5], ["Hf", "4g", 0, 0.328, 0], ["S", "4i", 0.2533, 0, 0.7522], ["S", "8j", 0.2474, 0.3322, 0.7434]], "relaxed_in": "r²SCAN", "starting_structure": "a calculated one, made by putting other elements into a structure from the Materials Project or the Crystallography Open Database and relaxing it with the learned potential PET-OMat", "slab": {"atoms": 50, "thickness_A": 12.8, "surface_cell": {"a": 8.06, "b": 10.26, "gamma": 71.7}}}, "values": {"surface_energy_J_per_m2": 0.61, "work_function_eV": 3.7, "tensile_surface_stress_averaged_over_directions_N_per_m": 1.0, "outer_atoms_move_out_from_slab_middle_A": {"S": {"least": -0.02, "greatest": 0.39}, "Hf": {"least": -0.32, "greatest": -0.17}, "Sc": -0.14}}, "ground_state": {"method": "r²SCAN", "program": "dft", "energy_above_hull_meV_per_atom": 16, "magnetic_order": "none"}, "run_times": {"this_property": ["The learned potential PET-OMat, first guess at the structure, which DFT may not use (10 atoms): 12 s on 4 vCPUs (AMD EPYC).", "The learned potential PET-OMat, screening and relaxations of candidate slabs, 3 runs (at most 112 atoms): from 34 s (1 face) to 4.9 min (17 faces) on 16 vCPUs (AMD EPYC), summing to 6.6 min.", "r²SCAN relaxation in a fixed cell, 4 runs (cell with vacuum): from 40 s (30 atoms, 36 k-points, 7 steps) to 2.7 min (60 atoms, 24 k-points, 6 steps) on 16 vCPUs, summing to 6.4 min.", "r²SCAN single point, 8 runs: from 12 s (10 atoms, 891 k-points) to 2.3 min (50 atoms, 42 k-points, cell with vacuum) on 16 vCPUs, summing to 9.4 min.", "Together these used 6.0 vCPU-hours.", "These runs were for 4 cuts of its faces together."]}}